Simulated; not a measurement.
{"formula": "CaCu3Fe4O12", "space_group": "Im-3", "property": "plasma frequency and Fermi velocity", "method": {"name": "r²SCAN+U (U = 3 eV on Cu and 2.5 eV on Fe)", "program": "The DFT code and BoltzTraP2 26.3.1", "known_error": "In our tests on 28 metals, its plasma frequencies missed the measured ones by 13% in the median and were mostly too high, most of all in the magnets Fe and FeSn, at 1.7 and 2.6 times the measured."}, "notes": ["BoltzTraP2 interpolated the bands from 499 irreducible k-points. The sums over the Fermi surface are at 300 K, without spin–orbit coupling, averaged over magnetic domains. The plasma frequency is Drude's, unscreened. All electrons are taken to have one mean free path λ, which isn't calculated. Correlations that make electrons heavier are left out.", "These figures depend on the U, and this method can leave a real Mott insulator metallic.", "These are the figures of the magnetic order that is given, and can change much with that order.", "The remaining notes are on the crystal's structure and ground state.", "r²SCAN+U can choose the wrong magnetic order, or give one to a crystal that really has none."], "caution": "Some of these results are doubtful; see the notes after them.", "structure": {"cell": {"a": 7.346}, "sites": [["Ca", "2a", 0, 0, 0], ["Cu", "6b", 0, 0.5, 0.5], ["Fe", "8c", 0.25, 0.25, 0.25], ["O", "24g", 0, 0.1695, 0.3121]], "relaxed_in": "r²SCAN+U (U = 3 eV on Cu and 2.5 eV on Fe)", "starting_structure": "a calculated one from the Materials Project"}, "values": {"plasma_frequency_eV": 0.99, "rms_fermi_velocity_1e5_m_per_s": 2.09, "resistivity_times_mean_free_path_1e-16_ohm_m2": 109, "spin_polarisation_of_current_percent": 100}, "ground_state": {"method": "r²SCAN+U", "program": "dft", "energy_above_hull_meV_per_atom": 50, "magnetic_order": "ferrimagnetic"}, "notes_on_the_results": {"notes": ["The mean plasma frequency is 0.99 eV for the majority spin and 0.00 eV for the minority spin, which add in squares. In these sums the two spins have 0.08 and 0.00 states per eV and atom. With one relaxation time, the current's spin polarisation is 100%, in favour of the majority spin.", "In this method it has few carriers, whose number rests on a slight overlap of the bands, so these figures are only rough.", "The remaining notes are on the crystal's structure and ground state.", "In its magnetic order, a distortion strains the crystal by up to 0.3% and shifts atoms by up to 0.02 Å, which is averaged out in the structure that is given.", "The crystal comes out as a metal with its U, which suits insulators: a U favours moments, and an order of charges or orbitals that would open a gap can be missed."]}, "run_times": {"this_property": ["r²SCAN+U single point with band energies, 6 runs (20 atoms, 8×8×8 k-mesh, spin-polarised): from 29 s (bands at 69 k-points) to 60 s (bands at 320 k-points) on 16 vCPUs (AMD EPYC), summing to 4.9 min.", "BoltzTraP2, band interpolation and Boltzmann transport, 3 runs (20 atoms, 8 bands): from 3 s (226 irreducible k-points) to 5 s (499 irreducible k-points) on 4 vCPUs (AMD EPYC), summing to 12 s.", "Together these used 79 vCPU-minutes."]}}